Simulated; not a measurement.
{"formula": "LaNi3Cu2", "space_group": "P6/mmm", "property": "orbital make-up of the electronic states", "method": {"name": "r²SCAN, with Löwdin's projections of the states", "program": "our DFT code", "known_error": "In our tests on 61 crystals, our DFT code and VASP agreed within 0.05 eV on a centre and 1 point on a share nine times in ten, but another choice of orbitals often changes a share by 10 to 60% of itself, and typically moves a centre by 0.1 eV, or by 0.3 for an early metal's d and 0.7 for a metal's p."}, "notes": ["Our DFT code projects the states on free atoms' orbitals, made orthogonal by Löwdin's method, and our own script averages over energy, so counts and shares are approximate.", "A shell's centre is the mean energy of the middle 80% of its filled states, over all its element's atoms, and its marks are the means around their 10% and 90% points. Its count includes its share of the bonds, so a formally empty shell has one too.", "Energies are from the Fermi level, and states are counted down to −12 eV, or −17 for La 5d. A shell may have gaps between its marks, so its centre is a mean and needn't be a level. Weight in a distant band can pull a mark far out, and the centre too.", "Densities of states are of both spins, and are converged to about 5%, except beside narrow peaks and in dips. Those at the Fermi level are averaged over about 0.1 eV, so beside a steep edge they take in its tail.", "The rest of the states lies in shells that aren't named, such as most elements' outer s, or in no orbital, as between the atoms. Most metals' empty p shells aren't projected on, so their neighbours' counts and shares take in part of that weight.", "The d shell of La is wide enough to take in part of the neighbours' states, so its weight in the filled states and at the Fermi level can be too high.", "The f shell of La is empty in the free atom, so its count is mixed in from other states, and its weight in the filled states and at the Fermi level depends much on the projection."], "values": {"filled_shells": {"La 5d": {"electrons_per_atom": 2.5, "centre_eV": -3.02, "lower_mark_eV": -5.4, "upper_mark_eV": -1.0}, "La 4f": {"electrons_per_atom": 0.2, "centre_eV": -2.04, "lower_mark_eV": -4.0, "upper_mark_eV": -0.6}, "Ni 3d": {"electrons_per_atom": 8.9, "centre_eV": -1.61, "lower_mark_eV": -3.3, "upper_mark_eV": -0.6}, "Cu 3d": {"electrons_per_atom": 9.7, "centre_eV": -3.35, "lower_mark_eV": -4.2, "upper_mark_eV": -1.8}}, "states_at_the_fermi_level_per_eV_per_atom": 0.56, "mean_states_per_eV_per_atom_in_ranges_from_the_fermi_level": {"−1.5 to 0 eV": 1.72, "−0.3 to 0 eV": 0.56, "0 to 0.3 eV": 0.56, "0 to 1.5 eV": 0.58}, "shares_at_the_fermi_level_percent": {"Ni 3d": 59, "La 5d": 12, "Cu 3d": 5, "La 4f": 1, "the rest": 23}, "states_at_the_fermi_level_per_eV_per_atom_of_its_element": {"La 5d": 0.42, "La 4f": 0.039, "Ni 3d": 0.66, "Cu 3d": 0.086}}, "structure": {"cell": {"a": 5.049, "c": 3.927}, "sites": [["La", "1a", 0, 0, 0], ["Ni", "3g", 0.5, 0, 0.5], ["Cu", "2c", "1/3", "2/3", 0]], "relaxed_in": "r²SCAN", "starting_structure": "a calculated one from the Materials Project"}, "ground_state": {"method": "r²SCAN", "program": "our DFT code", "energy_above_hull_meV_per_atom": 1, "magnetic_order": "none"}, "notes_on_the_results": {"notes": ["Within 1.5 eV of the Fermi level the density of states, per eV and atom and averaged over about 0.1 eV, is highest (3.06) at the lower end of that range. Within 1.5 eV of the Fermi level it is lowest (0.34) at +0.55 eV."]}, "run_times": {"this_property": ["Our DFT code, r²SCAN single point with density of states (6 atoms, 576 k-points, 3,825-point k-mesh for the density of states): 29 s on 4 vCPUs (AMD EPYC)."]}}